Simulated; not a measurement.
{"formula": "BaBrCl", "space_group": "Pnma", "property": "lattice thermal conductivity", "of": {"temperature_K": 300}, "method": {"name": "the phonons' Boltzmann equation with three-phonon, four-phonon and isotope scattering, and wave-like tunnelling between branches, on forces from r²SCAN+rVV10", "program": "The DFT code, phono3py 4.13 and FourPhonon 1.3, with our own scripts for the force constants", "known_error": "In our test of r²SCAN near 300 K on 7 crystals with such strongly damped phonons, it was typically a factor of 1.4 from the measured value, and mostly too low."}, "notes": ["Br and Cl are ordered here on sites with like surroundings, over which a real sample may mix them at random. The conductivity is the ordered model's. Scattering by disorder is left out, so the disordered alloy's may be several times lower, above all where it mixes unlike masses.", "The conductivity is a mean over directions, for the perfect lattice as it is at 0 K, whether or not that survives to this temperature.", "The force constants were fitted to the forces in 118 randomly displaced supercells, with Born charges found by perturbation theory with r²SCAN.", "The strongest bonds set the cubic forces' share, which says little of a loosely held atom.", "The carriers' medians are weighted by the heat that each mode carries, and that of the free path needn't be the product of the other two. These medians follow whichever modes still carry the heat, so more scattering can raise them.", "Branches are counted from the lowest at each wavevector.", "The phonons' mesh has 637 wavevectors, and a listed mode's share of the heat is that of all its equivalent wavevectors together. The modes nearest Γ also stand for the longer waves that the mesh misses, so their shares, and those of the lowest frequencies, depend on the mesh.", "Tunnelling between branches is in the conductivity, and is left out of the shares of the heat and of the medians.", "Wavevectors q are in the reciprocal axes of the conventional cell.", "The remaining notes are on the crystal's structure and ground state.", "The gap of a halide in r²SCAN+rVV10 is typically 25 to 35% too narrow, by our tests."], "caution": "Some of these results are doubtful; see the notes after them.", "values": {"conductivity_W_per_m_K": 0.73, "conductivity_by_axis_W_per_m_K": {"a": 0.78, "b": 0.86, "c": 0.54}, "isotopically_pure_conductivity_W_per_m_K": 0.73, "conductivity_in_100_nm_grains_W_per_m_K": 0.65, "conductivity_by_axis_within_one_100_nm_grain_W_per_m_K": {"a": 0.69, "b": 0.78, "c": 0.49}, "frequency_below_which_heat_is_carried_in_100_nm_grains_cm-1": {"50%": 32, "90%": 93}, "percent_of_heat_by_the_lowest_three_branches_in_100_nm_grains": 52, "lattice_thermal_diffusivity_mm2_per_s": 0.58, "isochoric_heat_capacity_MJ_per_m3_K": 1.25, "heat_carriers": {"median_free_path_nm": 5.3, "median_speed_km_per_s": 1.4, "median_lifetime_ps": 3.6, "percent_of_heat_capacity_that_carries_half_the_heat": 2.3}, "frequency_below_which_heat_is_carried_cm-1": {"50%": 29, "90%": 88}, "percent_of_heat_by_frequency_cm-1": {"0 to 20": 34, "20 to 40": 33, "40 to 60": 12, "60 to 80": 9, "80 to 100": 5, "100 to 120": 3, "over 120": 4}, "percent_of_heat_by_branch": {"1": 17, "2": 24, "3": 16, "4": 9, "5": 6, "6": 2, "7 to 36": 26}, "modes_that_carry_the_most_heat": [{"branch": 3, "at": "q = (1/7, 0, 0)", "equivalent_wavevectors": 2, "frequency_cm-1": 16, "speed_km_per_s": 2.6, "lifetime_ps": 27, "percent_of_heat": 2.4}, {"branch": 2, "at": "q = (1/7, 1/13, 1/7)", "equivalent_wavevectors": 8, "frequency_cm-1": 15, "speed_km_per_s": 2.1, "lifetime_ps": 14, "percent_of_heat": 2.1}, {"branch": 3, "at": "q = (0, 1/13, 0)", "equivalent_wavevectors": 2, "frequency_cm-1": 15, "speed_km_per_s": 2.8, "lifetime_ps": 22, "percent_of_heat": 1.8}, {"branch": 2, "at": "q = (1/7, 1/13, 0)", "equivalent_wavevectors": 4, "frequency_cm-1": 12, "speed_km_per_s": 1.4, "lifetime_ps": 45, "percent_of_heat": 1.8}, {"branch": 2, "at": "q = (0, 1/13, 1/7)", "equivalent_wavevectors": 4, "frequency_cm-1": 12, "speed_km_per_s": 1.6, "lifetime_ps": 37, "percent_of_heat": 1.8}, {"branch": 2, "at": "q = (0, 1/13, 0)", "equivalent_wavevectors": 2, "frequency_cm-1": 10, "speed_km_per_s": 1.9, "lifetime_ps": 45, "percent_of_heat": 1.7}, {"branch": 2, "at": "q = (1/7, 0, 0)", "equivalent_wavevectors": 2, "frequency_cm-1": 11, "speed_km_per_s": 1.9, "lifetime_ps": 38, "percent_of_heat": 1.7}, {"branch": 1, "at": "q = (1/7, 0, 1/7)", "equivalent_wavevectors": 4, "frequency_cm-1": 12, "speed_km_per_s": 1.8, "lifetime_ps": 22, "percent_of_heat": 1.4}], "heat_capacity_weighted_anharmonic_linewidth_percent_of_frequency": 6.4, "cubic_forces_at_classical_thermal_displacements_percent_of_harmonic": 24, "four_phonon_percent_of_heat_carrying_phonons_scattering": 14, "tunnelling_percent_of_conductivity": 23}, "structure": {"cell": {"a": 7.928, "b": 4.918, "c": 9.944}, "sites": [["Ba", "4c", 0.23, 0.25, 0.1059], ["Br", "4c", 0.1432, 0.25, 0.4202], ["Cl", "4c", 0.5156, 0.25, 0.661]], "relaxed_in": "r²SCAN+rVV10", "starting_structure": "a calculated one from the Materials Project"}, "ground_state": {"method": "r²SCAN+rVV10", "program": "dft", "energy_above_hull_meV_per_atom": 82, "magnetic_order": "none"}, "notes_on_the_results": {"notes": ["The conductivity would be 13% higher without four-phonon scattering, and 1% lower in the relaxation-time approximation.", "Our own correction for the longest sound waves, which phono3py's mesh samples poorly, gives 8% of the conductivity.", "The grains' walls are taken to scatter every phonon. The conductivity in grains includes 0.17 W/(m K) of tunnelling, which was calculated again with the walls' scattering added to the modes' widths. The values by axis within one grain include tunnelling.", "Tunnelling isn't calculated again for the mean values without four-phonon scattering and with one isotope of each element, but is held at 0.17 W/(m K).", "By the fitted force constants, the lowest optical mode at Γ is 22 cm⁻¹, moving the atoms mostly along b, with 65% of its kinetic energy on Ba, 23% on Br and 11% on Cl; and the lowest mode of the waves that double the cell, at q = (0, 0, 1/2), is 13 cm⁻¹, moving the atoms mostly along b, with 60% of its kinetic energy on Ba, 27% on Br and 13% on Cl. Under 40 cm⁻¹ the fit can be off by tens of cm⁻¹, and can hide a weak instability. A mode can be low because its atoms are heavy, so these shares needn't show which atom is held most loosely.", "At 300 K its phonons are strongly damped. Heat then also shifts their frequencies, which is left out, and can change the value by a third or more.", "A separate calculation of its harmonic spectrum, by frozen waves, found no imaginary mode at its own wavevectors.", "The remaining notes are on the crystal's structure and ground state.", "The crystal lies 82 meV per atom above another structure of this formula, one from the Materials Project in space group Pnma too but with its atoms arranged differently."]}, "run_times": {"this_property": ["Drawing of randomly displaced supercells: 1 s on 4 vCPUs (AMD EPYC).", "r²SCAN+rVV10 single point, 86 runs: from 7 s (36 atoms, 2×2×2 k-mesh) to 38 s (60 atoms, 4 k-points) on 16 vCPUs, summing to 16 min.", "r²SCAN+rVV10 single point, 36 runs: from 13 s (36 atoms, 3 k-points) to 21 s (60 atoms, 1 k-point) on 4 vCPUs (AMD EPYC), summing to 10 min.", "r²SCAN DFPT permittivity and Born charges with their ground state (12 atoms, 45 k-points, further k-points of its own for the field's response): 19 s on 16 vCPUs (AMD EPYC).", "phono3py and FourPhonon, phonon Boltzmann transport with three-phonon scattering and randomly sampled four-phonon processes, after a fit of force constants to given forces (12 atoms, 637 three-phonon q-points): 2.9 min on 16 vCPUs (AMD EPYC).", "Together these used 5.8 vCPU-hours."]}}